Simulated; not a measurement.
{"formula": "NaNO2", "space_group": "Imm2", "property": "the elastic constants, and the bulk, shear and Young's moduli", "method": {"name": "small strains, starting from the crystal as relaxed in rVV10", "program": "VASP 6.6.1", "run_in": "rVV10", "as_run": ["VASP strained the relaxed crystal, in rVV10."], "by_quantity": ["bulk modulus: rVV10, Hill's mean"], "in_general": "The cell is strained slightly along each independent direction, its atoms are relaxed, and the elastic constants are read from the stresses, in the ground state's own method and magnetic order. The moduli are Hill's means for a dense polycrystal at 0 K. They say how a perfect crystal gives at first, and nothing of when it yields or breaks. Our DFT code, VASP or ABINIT gives the forces and stresses, and our own scripts fit the constants to them. Outside our DFT code they also relax the atoms, and they correct VASP's stress for its cutoff."}, "notes": ["VASP strained the relaxed crystal, in rVV10."], "caution": "Some of these results are doubtful; see the notes after them.", "structure": {"cell": {"a": 3.492, "b": 5.412, "c": 5.516}, "sites": [["Na", "2a", 0, 0, 0], ["N", "2a", 0, 0, 0.4625], ["O", "4d", 0, 0.1975, 0.5877]], "relaxed_in": "rVV10", "starting_structure": "a measured one from the Crystallography Open Database"}, "values": {"bulk_modulus_in_GPa": 32, "shear_modulus_in_GPa": 12, "Young's_modulus_in_GPa": 33}, "notes_on_the_results": {"notes": ["Elastic constants in GPa (atoms relaxed under strains of about 1%, x along a and y in the plane of a and b): C₁₁ = 38.2, C₁₂ = 26.9, C₁₃ = 12.4, C₂₂ = 79.8, C₂₃ = 16.1, C₃₃ = 73.8, C₄₄ = 13.5, C₅₅ = 4.8, C₆₆ = 9.1.", "A polycrystal, by Hill's mean: bulk modulus 31.7 GPa, shear modulus 12.2 GPa, Young's modulus 32.5 GPa, Poisson's ratio 0.33. The crystal is so anisotropic that the mean is only a rough guide, since Reuss's and Voigt's bounds put the shear modulus between 9.9 and 14.6 GPa."]}, "run_times": {"this_calculation": ["The learned potential PET-OMat, finite-difference Hessian to precondition DFT's relaxation, 7 runs (4 atoms): 7 to 9 s each on 4 vCPUs (AMD EPYC), summing to 57 s.", "VASP, rVV10 relaxation in a fixed cell for the elastic constants, 7 runs (4 atoms, 384 k-points): from 29 s (2 steps) to 78 s (3 steps) on 16 vCPUs, summing to 5.9 min.", "Together these used 98 vCPU-minutes."]}}